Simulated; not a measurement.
{"formula": "Ca3Ir4Si4", "space_group": "Immm", "property": "Mössbauer parameters", "of": {"nucleus": "193Ir"}, "method": {"name": "r²SCAN", "program": "dft", "known_error": "These runs use's own PAW data, which differ from the ground state's."}, "notes": ["Spin–orbit coupling is left out, which can move the gradients at and beside Ir. In our tests it moved some heavy elements' by next to nothing, and Bi's in Bi₂Se₃ by over half."], "values": {"sites": {"Ir1": {"isomer_shift_mm_per_s": 0.14, "quadrupole_splitting_mm_per_s": 3.54, "Vzz_1e21_V_per_m2": 22.9, "asymmetry": 0.13, "Vzz_axis": "along c"}, "Ir2": {"isomer_shift_mm_per_s": 1.36, "quadrupole_splitting_mm_per_s": -5.25, "Vzz_1e21_V_per_m2": -31.3, "asymmetry": 0.75, "Vzz_axis": "along c (towards a neighbouring Si)"}}, "mean_isomer_shift_mm_per_s": 0.75}, "structure": {"cell": {"a": 3.982, "b": 4.212, "c": 24.267}, "sites": [["Ca", "2a", 0, 0, 0], ["Ca", "4j", 0.5, 0, 0.1445], ["Ir", "4i", 0, 0, 0.2491], ["Ir", "4j", 0.5, 0, 0.4003], ["Si", "4i", 0, 0, 0.4503], ["Si", "4j", 0.5, 0, 0.3017]], "relaxed_in": "r²SCAN", "starting_structure": "a calculated one from the Alexandria database"}, "ground_state": {"method": "r²SCAN", "program": "dft", "energy_above_hull_meV_per_atom": 75, "magnetic_order": "none"}, "notes_on_the_results": {"notes": ["The parameters are for atoms at rest. Velocities are for the γ ray of 73 keV. The splitting has the sign of eQVzz, for the ground level's tabulated quadrupole moment Q of +751 mb (Stone, IAEA, INDC(NDS)-0833, 2021). A site's number counts its element's sites in the structure's order.", "By Löwdin's projections in the DFT code, Ir1's d orbitals hold 8.15 electrons, and dxy + dx²−y² − (dxz + dyz)/2 − dz² is −0.25, with z along the axis of Vzz; Ir2's d orbitals hold 8.26 electrons, and dxy + dx²−y² − (dxz + dyz)/2 − dz² is +0.15, with z along the axis of Vzz. These counts move charge from anions to cations, so they compare only between sites with like neighbours, and to about 0.03 electron. A positive imbalance makes Vzz more positive, but uneven p orbitals, which aren't counted, often outweigh it.", "The isomer shift is against Ir metal, from the density at the nucleus by a straight line that is fitted to the measured shifts of 7 sites. So few sites make the known error itself unsure, and five of them are complex ions, which we calculated in salts of our own choice.", "The remaining notes are on the crystal's structure and ground state.", "The crystal lies 75 meV per atom above another structure of this formula, a measured one (COD 1532208) in space group I-43m."]}, "run_times": {"this_property": ["r²SCAN single point with electric field gradients (11 atoms, 960 k-points): 64 s on 4 vCPUs (Intel Xeon).", "r²SCAN single point with electric field gradients on a coarser k-mesh as a check (11 atoms, 560 k-points): 42 s on 4 vCPUs (Intel Xeon).", "r²SCAN single point (11 atoms, 560 k-points): 12 s on 16 vCPUs (AMD EPYC).", "Together these used 10 vCPU-minutes."]}}